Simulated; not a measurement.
{"formula": "K2Sb4O7", "space_group": "C2/c", "property": "electric field gradients and quadrupole couplings", "method": {"name": "r²SCAN", "program": "dft", "known_error": "In our tests on 74 crystals, 83 quadrupole couplings of various elements lay typically 10% from the measured ones, and within 25% four times in five, though small ones can be far off."}, "notes": ["The gradients are for atoms at rest. Vzz is the tensor's principal value of largest size. A coupling is the size of eQVzz/h, for the isotope's tabulated quadrupole moment Q (Stone, IAEA, INDC(NDS)-0833, 2021). A site's number counts its element's sites in the structure's order.", "Spin–orbit coupling is left out, which can move the gradients at and beside Sb. In our tests it moved some heavy elements' by next to nothing, and Bi's in Bi₂Se₃ by over half.", "The remaining notes are on the crystal's structure and ground state.", "The gap in r²SCAN is typically 20 to 30% too narrow, by our tests."], "caution": "Some of these results are doubtful; see the notes after them.", "values": {"sites": {"K": {"Vzz_1e21_V_per_m2": 4.16, "asymmetry": 0.36, "isotope": "39K", "quadrupole_coupling_size_MHz": 6.06, "highest_NQR_line_MHz": 3.1}, "Sb1": {"Vzz_1e21_V_per_m2": -36.1, "asymmetry": 0.07, "Vzz_axis": "at 61° to its shortest bond (to O)", "isotope": "121Sb", "quadrupole_coupling_size_MHz": 474, "highest_NQR_line_MHz": 142}, "Sb2": {"Vzz_1e21_V_per_m2": -37.6, "asymmetry": 0.52, "Vzz_axis": "at 40° to its shortest bond (to O)", "isotope": "121Sb", "quadrupole_coupling_size_MHz": 493, "highest_NQR_line_MHz": 141}, "O1": {"Vzz_1e21_V_per_m2": 11.4, "asymmetry": 0.15, "isotope": "17O", "quadrupole_coupling_size_MHz": 7.06, "highest_NQR_line_MHz": 2.11}, "O2": {"Vzz_1e21_V_per_m2": 8.24, "asymmetry": 0.6, "isotope": "17O", "quadrupole_coupling_size_MHz": 5.1, "highest_NQR_line_MHz": 1.44}, "O3": {"Vzz_1e21_V_per_m2": -6.22, "asymmetry": 0.96, "isotope": "17O", "quadrupole_coupling_size_MHz": 3.85, "highest_NQR_line_MHz": 1.03}, "O4": {"Vzz_1e21_V_per_m2": 10.4, "asymmetry": 0.19, "isotope": "17O", "quadrupole_coupling_size_MHz": 6.42, "highest_NQR_line_MHz": 1.91}}}, "structure": {"cell": {"a": 11.424, "b": 17.874, "c": 5.901, "beta": 118.09}, "sites": [["K", "8f", 0.1149, 0.0926, 0.1072], ["Sb", "8f", 0.1506, 0.2313, 0.6992], ["Sb", "8f", 0.1741, 0.4303, 0.2059], ["O", "4e", 0, 0.803, 0.25], ["O", "8f", 0.1534, 0.117, 0.5818], ["O", "8f", 0.2024, 0.315, -0.0097], ["O", "8f", 0.2665, 0.0058, 0.9918]], "relaxed_in": "r²SCAN", "starting_structure": "a guess, made by putting other elements into another crystal's structure, and relaxing or resizing it with learned potentials"}, "ground_state": {"method": "r²SCAN", "program": "dft", "energy_above_hull_meV_per_atom": 19, "magnetic_order": "none"}, "notes_on_the_results": {"notes": ["By Löwdin's projections, Sb1's p orbital along the axis of Vzz holds 0.93 electrons, and the two across it 0.54 each on average; Sb2's p orbital along the axis of Vzz holds 0.89 electrons, and the two across it 0.54 each on average. These counts move charge from anions to cations, so they compare only between sites with like neighbours, and to about 0.03 electron. In our tests such counts followed large changes of a gradient, but not always those of about 10%.", "Where the asymmetry is near 1, Vzz's sign and axis say little."]}, "run_times": {"this_property": ["r²SCAN single point with electric field gradients (26 atoms, 96 k-points): 15 s on 16 vCPUs (Intel Xeon).", "r²SCAN single point (26 atoms, 96 k-points): 34 s on 16 vCPUs (Intel Xeon).", "Together these used 13 vCPU-minutes."]}}